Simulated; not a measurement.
{"material": "Y3Os", "space_group": "Pnma (62)", "method": "Plane-wave PAW DFT in our DFT code, on a perfect, fully ordered crystal, which may really be disordered, or stable only at another pressure or temperature. The main method, r²SCAN, relaxed it at 0 K within its space group, and searched its primitive cell for a lower electronic or magnetic state. Its Fermi surface is in r²SCAN, PBEsol, LAK (the meta-GGA of Lebeda, Aschebrock and Kümmel), HSE06 and r²SCAN with spin–orbit coupling, all from that structure and any moments, with no further search. Spin–orbit coupling is left out unless it's named. The interpolated bands were cut into sheets at a row of energies, for a thermal mean at 295 K, and Chambers's formula was summed over the electrons' semiclassical orbits on them, without magnetic breakdown. Except in any section on phonons, the scattering isn't calculated. Every state is assumed to have either the same mean free path λ or the same relaxation time, whose size then cancels from the weak-field Hall coefficient. In r²SCAN, PBEsol, LAK, HSE06 and r²SCAN with spin–orbit coupling the sheets are the program's coarser ones, since the run with the usual ones failed. The Hall tensors for assumed scattering in r²SCAN, PBEsol, LAK, HSE06 and r²SCAN with spin–orbit coupling, at 295 K, and any bands' parts of them, come instead from further runs, in which our own code summed the weak-field limit of Chambers's formula over the sheets' triangles, with no orbits. Those sheets were cut at the usual accuracy, though in PBEsol, HSE06 and r²SCAN with spin–orbit coupling without the program's optional refinement.", "definitions": "The Hall tensor R is that of E = (R B) × J, and is negative for electrons. Its mean is a third of its trace. The Hall density is 1/|eR|, from that mean, and counts the carriers only for a single round pocket. ρλ is the resistivity times an equal path, and its mean is that of the mean conductivity. The Hall mobility is the size of the mean R over the mean resistivity, so in an anisotropic metal it mixes directions. It's left out where the anisotropy is extreme, or puts it above the mobility for every choice of axes. The ballistic conductance is per area of the named plane. x lies along a, y in the plane of a and b, and z at right angles to both.", "tests": "Our tests, as shares of a Hall tensor's largest component (or of 0.5e-10 m³/C, if that is more), for assumed scattering: in the main method, finer meshes and sheets moved about 4,000 metals' tensors at 0 K by a median 0.3%, about one in 100 by over 10%, and the worst by 56%. Our own sum over the triangles stands in for the orbits where the usual sheets failed, where ρλ differs over tenfold between directions, or where the tensors at 0 and 295 K lie very far apart. In PBEsol, VASP with BoltzTraP2 repeated 131 cells of up to 8 atoms within a median 2.5% for equal paths and 5% for equal times, though a tenth were over about 20% off, and the worst 73%. The finer settings moved the mean transverse magnetoresistance at 100 T nm by a median 0.3% of itself and up to 20%, where it's over 0.001%. HSE06's k-mesh is twice as coarse as the others', and neither it nor the phonons' meshes were tested.", "lab_check": "Our Hall coefficients missed their lab check, which was fixed beforehand for equal paths. In 15 nonmagnetic compounds at room temperature, two of them silicides and none an aluminide, the main method's differed from the measured ones by a median 59%, with one sign wrong, and 5 of 14 elements' signs were wrong too. For equal times the compounds' differed by 57%, with no sign wrong. With the phonons' own scattering they differed by 39%, with no sign wrong, in the 14 that gave a value. Most of the measurements are of films or were read off figures, and three doubtful ones were left out. Other studies of three of our worst misses, which we looked for only afterwards, differ from those used by up to tenfold and lie nearer to ours, so these figures may overstate our errors up to twofold.", "series": ["Crystals in Pnma with 4 Os and 4+8 X in the primitive cell: Hall coefficients", "Crystals in Pnma with 4+8 Y and 4 X in the primitive cell: Hall coefficients"], "doubts": ["Some of these results are doubtful; see the notes after them."], "with_the_phonons'_scattering": "Its phonons weren't calculated, so its stability is unchecked too.", "Hall_coefficient_at_295_K_for_assumed_scattering_1e-10_m3_C": {"r²SCAN": {"equal_mean_free_paths": {"field along a": -1.16, "field along b": -12.4, "field along c": -2.4, "mean": -5.33}, "equal_relaxation_times": {"field along a": -3.3, "field along b": -9.92, "field along c": -1.97, "mean": -5.06}}, "PBEsol": {"equal_mean_free_paths": {"field along a": -1.98, "field along b": -10.7, "field along c": -2.92, "mean": -5.2}, "equal_relaxation_times": {"field along a": -5.44, "field along b": -9.52, "field along c": -2.26, "mean": -5.74}}, "LAK": {"equal_mean_free_paths": {"field along a": -1.81, "field along b": -12.9, "field along c": -0.437, "mean": -5.03}, "equal_relaxation_times": {"field along a": -3.12, "field along b": -10.9, "field along c": -1.07, "mean": -5.05}}, "HSE06": {"equal_mean_free_paths": {"field along a": -1.68, "field along b": -11.7, "field along c": -2.07, "mean": -5.16}, "equal_relaxation_times": {"field along a": -1.15, "field along b": -8.85, "field along c": -2.64, "mean": -4.21}}, "r²SCAN with spin–orbit coupling": {"equal_mean_free_paths": {"field along a": -9.48, "field along b": -15.7, "field along c": -2.58, "mean": -9.24}, "equal_relaxation_times": {"field along a": -9.8, "field along b": -15.9, "field along c": 1.04, "mean": -8.23}}}, "its_mean_for_equal_paths": {"sign": "All 5 methods with a value have it negative, though they share that assumption.", "range_across_methods_1e-10_m3_C": 4.21, "as_percent_of_their_mean_size": 70.0}, "from_that_mean": {"r²SCAN": {"sign": "as of electrons", "Hall_density_1e22_per_cm3": 1.17, "Hall_density_per_atom": 0.315, "Hall_mobility_for_each_nm_of_path_cm2_V_s": 1.65}, "PBEsol": {"sign": "as of electrons", "Hall_density_1e22_per_cm3": 1.2, "Hall_density_per_atom": 0.323, "Hall_mobility_for_each_nm_of_path_cm2_V_s": 1.63}, "LAK": {"sign": "as of electrons", "Hall_density_1e22_per_cm3": 1.24, "Hall_density_per_atom": 0.334, "Hall_mobility_for_each_nm_of_path_cm2_V_s": 1.52}, "HSE06": {"sign": "as of electrons", "Hall_density_1e22_per_cm3": 1.21, "Hall_density_per_atom": 0.325, "Hall_mobility_for_each_nm_of_path_cm2_V_s": 1.56}, "r²SCAN with spin–orbit coupling": {"sign": "as of electrons", "Hall_density_1e22_per_cm3": 0.675, "Hall_density_per_atom": 0.182, "Hall_mobility_for_each_nm_of_path_cm2_V_s": 2.32}}, "by_band_in_r²SCAN_for_equal_paths": {"about": "The bands near the Fermi level, upwards in energy, but for those with next to no part. Two that a screw axis sticks together on a face of the zone count as one.", "bands": [{"percent_of_the_conductivity": 0.0, "part_of_the_mean_Hall_coefficient_1e-10_m3_C": 0.006}, {"percent_of_the_conductivity": 43.9, "part_of_the_mean_Hall_coefficient_1e-10_m3_C": 10.6}, {"percent_of_the_conductivity": 56.1, "part_of_the_mean_Hall_coefficient_1e-10_m3_C": -16.0}]}, "magnetoresistance": {"about": "The rise of the resistivity in a field, in % and to no finer than 0.001, for equal paths. It depends only on the field times the path. A mean is over fields and currents along x, y and z. These values have no lab check.", "transverse_mean": {"r²SCAN": {"100 T nm": 3.9, "1000 T nm": 88.0}, "PBEsol": {"100 T nm": 3.9, "1000 T nm": 91.0}, "LAK": {"100 T nm": 4.2, "1000 T nm": 91.0}, "HSE06": {"100 T nm": 4.0, "1000 T nm": 88.0}, "r²SCAN with spin–orbit coupling": {"100 T nm": 4.1, "1000 T nm": 110.0}}, "longitudinal_mean": {"r²SCAN": {"100 T nm": 2.5, "1000 T nm": 43.0}, "PBEsol": {"100 T nm": 2.3, "1000 T nm": 41.0}, "LAK": {"100 T nm": 2.7, "1000 T nm": 44.0}, "HSE06": {"100 T nm": 2.6, "1000 T nm": 45.0}, "r²SCAN with spin–orbit coupling": {"100 T nm": 1.8, "1000 T nm": 32.0}}, "in_r²SCAN_at_100_T_nm": {"field along x": {"current along x": 2.5, "current along y": 4.6, "current along z": 5.1}, "field along y": {"current along x": 4.3, "current along y": 2.7, "current along z": 3.9}, "field along z": {"current along x": 2.9, "current along y": 2.7, "current along z": 2.2}}}, "Fermi_surface": {"r²SCAN": {"rho_lambda_1e-16_ohm_m2": {"along a": 35.0, "along b": 32.5, "along c": 30.1, "mean": 32.4}, "mean_speed_1e5_m_s": 2.56, "ballistic_conductance_1e15_S_m2": {"(001)": 0.244, "(100)": 0.217, "(010)": 0.23, "(110)": 0.224, "(101)": 0.235, "(011)": 0.237, "(111)": 0.234}}, "PBEsol": {"rho_lambda_1e-16_ohm_m2": {"along a": 33.4, "along b": 32.4, "along c": 30.1, "mean": 31.9}, "mean_speed_1e5_m_s": 2.41, "ballistic_conductance_1e15_S_m2": {"(001)": 0.245, "(100)": 0.223, "(010)": 0.229, "(110)": 0.23, "(101)": 0.238, "(011)": 0.239, "(111)": 0.238}}, "LAK": {"rho_lambda_1e-16_ohm_m2": {"along a": 37.6, "along b": 32.2, "along c": 30.1, "mean": 33.0}, "mean_speed_1e5_m_s": 2.61, "ballistic_conductance_1e15_S_m2": {"(001)": 0.242, "(100)": 0.206, "(010)": 0.231, "(110)": 0.218, "(101)": 0.23, "(011)": 0.235, "(111)": 0.23}}, "HSE06": {"rho_lambda_1e-16_ohm_m2": {"along a": 36.2, "along b": 32.7, "along c": 30.5, "mean": 33.0}, "mean_speed_1e5_m_s": 2.91, "ballistic_conductance_1e15_S_m2": {"(001)": 0.239, "(100)": 0.21, "(010)": 0.228, "(110)": 0.219, "(101)": 0.231, "(011)": 0.234, "(111)": 0.23}}, "r²SCAN with spin–orbit coupling": {"rho_lambda_1e-16_ohm_m2": {"along a": 41.3, "along b": 44.0, "along c": 35.1, "mean": 39.8}, "mean_speed_1e5_m_s": 2.02, "ballistic_conductance_1e15_S_m2": {"(001)": 0.203, "(100)": 0.179, "(010)": 0.177, "(110)": 0.179, "(101)": 0.199, "(011)": 0.193, "(111)": 0.192}}}, "at_0_K": {"Hall_coefficient_1e-10_m3_C": {"r²SCAN": {"equal_mean_free_paths": {"field along a": -3.81, "field along b": -16.3, "field along c": -5.47, "mean": -8.54}, "equal_relaxation_times": {"field along a": -3.6, "field along b": -10.9, "field along c": -2.73, "mean": -5.74}}}, "largest_change_of_a_component_with_finer_meshes_and_sheets_in_r²SCAN": {"equal_mean_free_paths": {"1e-10_m3_C": 0.032, "percent_of_the_largest_component": 0.2}, "equal_relaxation_times": {"1e-10_m3_C": 0.036, "percent_of_the_largest_component": 0.3}}}, "copper_calculated_likewise": {"Hall_coefficient_at_295_K_1e-10_m3_C": {"with_the_phonons'_scattering": {"r²SCAN": -0.399, "PBEsol": -0.389, "RPBE": -0.477}, "equal_mean_free_paths": {"r²SCAN": -0.357, "PBEsol": -0.358, "LAK": -0.35, "HSE06": -0.375}, "equal_relaxation_times": {"r²SCAN": -0.452, "PBEsol": -0.453, "LAK": -0.444, "HSE06": -0.472}}, "transverse_magnetoresistance_at_100_T_nm_percent": {"r²SCAN": 0.027, "PBEsol": 0.027, "LAK": 0.027, "HSE06": 0.028}}, "structure_in_r²SCAN": {"conventional_cell": {"lengths_A": [7.3963, 9.1038, 6.3889], "angles_deg": [90.0, 90.0, 90.0]}, "primitive_vectors_A": [[7.3963, 0.0, 0.0], [0.0, 9.1038, 0.0], [0.0, 0.0, 6.3889]], "fractional_sites": [["Y", 0.0441, 0.25, 0.1303], ["Y", 0.4559, 0.75, 0.6303], ["Y", 0.9559, 0.75, 0.8697], ["Y", 0.5441, 0.25, 0.3697], ["Y", 0.1727, 0.0643, 0.6693], ["Y", 0.3273, 0.9357, 0.1693], ["Y", 0.8273, 0.5643, 0.3307], ["Y", 0.6727, 0.4357, 0.8307], ["Y", 0.8273, 0.9357, 0.3307], ["Y", 0.6727, 0.0643, 0.8307], ["Y", 0.1727, 0.4357, 0.6693], ["Y", 0.3273, 0.5643, 0.1693], ["Os", 0.3838, 0.25, 0.965], ["Os", 0.1162, 0.75, 0.465], ["Os", 0.6162, 0.75, 0.035], ["Os", 0.8838, 0.25, 0.535]]}, "notes_on_the_results": {"doubts": ["In HSE06 the program warned of a possible lower state, with a gap or unpaired spins, though true metals can get that warning too. None was searched for.", "In r²SCAN its bands' parts of the mean Hall coefficient for equal paths nearly cancel, so unequal scattering could change even its sign."]}, "run_times": ["r²SCAN relaxation of the crystal, with a search for lower electronic states, in our DFT code (16 atoms): 339 s on 32 vCPUs (AMD EPYC).", "r²SCAN Fermi sheets at 295 K, with their orbits in a magnetic field, in our DFT code, in which at least one calculation stopped for want of memory: 298 s on 16 vCPUs (Intel Xeon).", "r²SCAN Fermi sheets at 295 K, with their orbits in a magnetic field, in our DFT code (16 atoms): 79 s on 16 vCPUs (AMD EPYC).", "r²SCAN Fermi sheets at 0 K, with their orbits in a magnetic field, in our DFT code, 2 runs (16 atoms): 112 to 143 s each on 16 vCPUs (AMD EPYC, Intel Xeon).", "PBEsol Fermi sheets at 295 K, with their orbits in a magnetic field, in our DFT code, in which at least one calculation stopped for want of memory: 399 s on 16 vCPUs (Intel Xeon).", "PBEsol Fermi sheets at 295 K, with their orbits in a magnetic field, in our DFT code (16 atoms): 62 s on 16 vCPUs (AMD EPYC).", "LAK Fermi sheets at 295 K, with their orbits in a magnetic field, in our DFT code, in which at least one calculation stopped for want of memory: 376 s on 16 vCPUs (Intel Xeon).", "LAK Fermi sheets at 295 K, with their orbits in a magnetic field, in our DFT code (16 atoms): 66 s on 16 vCPUs (AMD EPYC).", "HSE06 Fermi sheets at 295 K, with their orbits in a magnetic field, in our DFT code, in which at least one calculation stopped for want of memory: 700 s on 16 vCPUs (Intel Xeon).", "HSE06 Fermi sheets at 295 K, with their orbits in a magnetic field, in our DFT code (16 atoms): 229 s on 16 vCPUs (Intel Xeon).", "r²SCAN with spin–orbit coupling Fermi sheets at 295 K, with their orbits in a magnetic field, in our DFT code, in which at least one calculation stopped for want of memory: 689 s on 16 vCPUs (Intel Xeon).", "r²SCAN with spin–orbit coupling Fermi sheets at 295 K, with their orbits in a magnetic field, in our DFT code (16 atoms): 351 s on 16 vCPUs (Intel Xeon).", "r²SCAN Fermi sheets at 295 K, for the sum over their triangles, in our DFT code (16 atoms): 1,203 s on 16 vCPUs (AMD EPYC).", "PBEsol Fermi sheets at 295 K, for the sum over their triangles, in our DFT code (16 atoms): 145 s on 16 vCPUs (AMD EPYC).", "LAK Fermi sheets at 295 K, for the sum over their triangles, in our DFT code, 2 runs (16 atoms): 111 to 479 s each on 16 vCPUs (AMD EPYC, Intel Xeon).", "HSE06 Fermi sheets at 295 K, for the sum over their triangles, in our DFT code (16 atoms): 188 s on 16 vCPUs (Intel Xeon).", "r²SCAN with spin–orbit coupling Fermi sheets at 295 K, for the sum over their triangles, in our DFT code (16 atoms): 260 s on 16 vCPUs (AMD EPYC)."]}